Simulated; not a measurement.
{"formula": "Ca8Au2Bi", "space_group": "C2/m", "property": "optical response and colour of a metal", "method": {"name": "r²SCAN", "program": "dft", "known_error": "In our tests on 21 metals, its reflectance near 633 nm missed the measured one by 4 percentage points in the median, but by 19 to 28 in copper, TiN and AuAl₂, and in an earlier test by 38 in VN."}, "notes": ["The spectrum is that of independent particles, without local fields or spin–orbit coupling. The free electrons' damping isn't calculated, but taken as 0.1 eV. The transitions between bands are smeared by 0.1 eV, and their lifetimes, which would smooth peaks and dips, are left out.", "A reflectance is a flat surface's at normal incidence, and the colour is that of its mirror reflection in daylight. They and ε are means over polarisations. The film is free-standing and has that mean ε, and the sunlight is AM1.5G. The sphere is far smaller than the wavelength, and a value for a range is a mean over photon energy.", "The lowest plasmon is taken as the first energy at which ε₁ rises through zero with an ε₂ under 2, or under 5 if that zero is sharp. The strongest peak of energy loss can lie far higher. Over 8 eV ε₁ often grazes zero, so the plasmon can be many eV wide, and another zero could have counted. Its energy hasn't been tested against measurement."], "structure": {"cell": {"a": 9.381, "b": 13.939, "c": 5.661, "beta": 103.96}, "sites": [["Ca", "4g", 0, 0.2421, 0], ["Ca", "4i", 0.3826, 0, 0.2009], ["Ca", "8j", 0.1998, 0.1336, 0.5882], ["Au", "4h", 0, 0.3143, 0.5], ["Bi", "2a", 0, 0, 0]], "relaxed_in": "r²SCAN", "starting_structure": "a calculated one from the Alexandria database"}, "values": {"unscreened_plasma_energy_of_free_electrons_eV": 2.29, "least_unscreened_plasma_energy_over_polarisations_eV": 2.04, "polarisation_of_plasmon_and_onset": "in the direction in which the crystal conducts best", "lowest_plasmon_eV": 10.32, "interband_onset_eV": null, "reflectance_percent": {"450 nm": 46, "550 nm": 54, "633 nm": 59, "650 nm": 59}, "permittivity_at_633_nm": {"ε1": -6.3, "ε2": 11}, "interband_ε2": {"0.5 eV": 52, "0.75 eV": 40, "1 eV": 29, "1.25 eV": 25, "1.5 eV": 19, "2 eV": 10, "3 eV": 5.8, "5 eV": 3.5}, "plasmonic_quality_−ε1/ε2_at_633_nm": 0.59, "colour_CIELAB": {"L*": 79, "a*": 1, "b*": 9, "C*": 9}, "sunlight_absorbed_by_an_opaque_piece_percent": 42, "daylight_through_a_10_nm_film_percent": 44, "width_of_hyperbolic_range_eV": 0.0, "absorption_of_a_small_sphere_in_water_um2_per_um3": {"400 to 700 nm": 35, "700 to 1350 nm": 6.8}, "mean_interband_ε2_from_800_to_2500_nm": 31}, "ground_state": {"method": "r²SCAN", "program": "dft", "energy_above_hull_meV_per_atom": 88, "magnetic_order": "none"}, "notes_on_the_results": {"notes": ["The free electrons' plasma energy is 2.29 eV (2.4 along b, 2.4 at 27° from a and 2.0 at 41° from c). The plasmon is given for light polarised in the direction in which the crystal conducts best. That polarisation's ε₁ first rises through zero at 0.52 eV, but with an ε₂ of 42 that is too damped to count as a plasmon. The lowest zero that is sharp, or has little loss, is the plasmon at 10.32 eV.", "For light polarised in the direction in which the crystal conducts best, the ε₂ of the transitions between bands is already over 1 at 0.3 eV, the lowest energy that is looked at, so no onset is given. A clear window, in which it stays under 1 just above the plasmon, is looked for only where the plasmon lies under 5 eV.", "At 633 nm, by axis, ε is −8.5 + 9.3i nearly perpendicular to the bc plane, −5.7 + 12i at 9° from c and −4.7 + 11i along b. Depending on the polarisation, the reflectance runs from 55 to 65%, a contrast of 11 points by the unrounded values.", "Between 0.5 and 5 eV, a small sphere of it in water absorbs with its most prominent peak at 3.84 eV, where its cross-section for each volume is 82 μm² per μm³ and ε is −2.2 + 3.7i for the polarisation that absorbs most. The sphere's plasmon needs ε₁ near −3.5 and a small ε₂.", "From 4.11 eV to 6.18 eV, ε₁ is negative for one polarisation and positive for another, and that is the widest of several such stretches. But to count as hyperbolic it has to be larger in size than ε₂ in both, and no such range is 0.05 eV wide. Within that stretch it comes nearest at 4.56 eV, where ε is −0.88 + 2.4i at 5° from c and 0.58 + 3.6i nearly perpendicular to the bc plane."]}, "run_times": {"this_property": ["r²SCAN single point with independent-particle optics (11 atoms, 175 k-points, 204 bands, k·p interpolation between the k-points): 1.9 min on 16 vCPUs (Intel Xeon)."]}}